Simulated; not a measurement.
{"formula": "MgFe3Rh4", "space_group": "R-3m", "property": "relaxed structure and formation energy", "method": {"name": "r²SCAN", "program": "dft", "known_error": "On magnetic metals in our tests, it missed measured formation enthalpies by 0.08 eV per atom and volumes by 2% on average. Its competing phases and elements may have used any of our builds. Put on one zero, their energies agreed within 0.13 meV per atom in nine of ten, but about one magnetic run in fifty ended in another state."}, "notes": ["A learned potential took the relaxation's first steps, and DFT finished it. No distortion of lower symmetry was looked for, except any that an order of spins or orbitals brings, so the crystal may be unstable against one.", "The hull is built from a list of measured and predicted phases of these elements, in the same method. Most of those were relaxed by a learned potential and then loosely by DFT, which in a few left the potential's cell as it was.", "In our tests the cohesive energies of 22 transition metals missed by 0.4 eV per atom on average, and a compound carries its elements' errors in proportion.", "The states at the Fermi level are averaged over about 0.1 eV.", "A label such as Fe1 counts that element's sites, in the structure's order.", "The formation energy is relative to hcp Mg, ferromagnetic bcc Fe and fcc Rh.", "Our list of phases has no other structure of this formula, so none was compared.", "r²SCAN puts the magnetic metals Cr, Fe and Co too low in energy beside many of their compounds, so one that has been made can seem unstable, most of all where that element is among its competing phases. In our tests, the formation energies of CoSb, Co₂P, Zr₂Co, HfCo₂, FeGe, FeSi and Cr₃Si lay about 0.1 to 0.2 eV per atom above measured ones, but those of Pt's alloys with Cr or Fe (CrPt₃, FePt, FePt₃ and Fe₃Pt) lay about as far below.", "The calculation leaves out spin–orbit coupling, which is strong on Rh, and can change or remove the moments, and with them the order and any gap.", "r²SCAN can give a metal moments that are too large, or that the real one lacks, and can choose the wrong order."], "values": {"formation_energy_eV_per_atom": -0.345, "energy_above_hull_meV_per_atom": 0, "cohesive_energy_eV_per_atom": 5.03, "band_gap_eV": 0.0, "states_at_fermi_level_per_eV_per_atom": 0.3, "unenhanced_sommerfeld_coefficient_mJ_per_K2_per_mol_of_atoms": 0.71, "density_g_per_cm3": 9.15, "volume_Å3_per_atom": 13.69, "magnetic_order": "ferromagnetic", "kind_of_order_is_decided_in_this_method": true, "net_moment_μB_per_formula_unit": 13.68, "dimensions_of_bonding": 3, "is_polar": false, "nearest_neighbours_Å": {"Fe–Rh": 2.55, "Mg–Rh": 2.63}, "neighbours": {"Mg": "8 Rh (6 at 2.63 and 2 at 2.68 Å) and 6 Fe at 3.00 Å", "Fe1": "8 Rh (2 at 2.55 and 6 at 2.59 Å) and 6 Fe at 3.03 Å", "Fe2": "8 Rh (4 at 2.58, 3 at 2.64 and 1 at 2.65 Å), 3 Mg at 3.00 Å and 3 Fe at 3.03 Å", "Rh1": "7 Fe (1 at 2.58, 3 at 2.59 and 3 at 2.64 Å), 1 Mg at 2.68 Å and 6 Rh (3 at 2.94 and 3 at 3.01 Å)", "Rh2": "5 Fe (1 at 2.55, 3 at 2.58 and 1 at 2.65 Å), 3 Mg at 2.63 Å and 6 Rh (3 at 3.01 and 3 at 3.09 Å)"}, "lowest_mixture_of_other_formulas": [{"formula": "MgFe2Rh3", "space_group": "P4/mmm", "share_of_atoms": 0.5, "formation_energy_eV_per_atom": -0.373, "structure_is_from": "Alexandria"}, {"formula": "MgFe5Rh6", "space_group": "Immm", "share_of_atoms": 0.5, "formation_energy_eV_per_atom": -0.308, "structure_is_by_analogy": true}], "energy_above_that_mixture_meV_per_atom": -4}, "structure": {"cell": {"a": 4.26, "c": 20.897}, "sites": [["Mg", "3a", 0, 0, 0], ["Fe", "3b", 0, 0, 0.5], ["Fe", "6c", 0, 0, 0.2513], ["Rh", "6c", 0, 0, 0.1281], ["Rh", "6c", 0, 0, 0.3781]], "relaxed_in": "r²SCAN", "before_relaxation": {"source": "a guess, made by putting other elements into another crystal's structure, and relaxing or resizing it with learned potentials", "space_group": "R-3m", "cell": {"a": 4.257, "c": 20.876}, "sites": [["Mg", "3a", 0, 0, 0], ["Fe", "3b", 0, 0, 0.5], ["Fe", "6c", 0, 0, 0.2507], ["Rh", "6c", 0, 0, 0.1277], ["Rh", "6c", 0, 0, 0.3778]]}}, "notes_on_the_results": {"notes": ["The relaxed crystal is itself among the listed phases, one built by analogy with a form of MgRh₄Zn₃."]}, "run_times": {"relaxation_and_ground_state": ["The learned potential PET-OMat, first guess at the structure, which DFT may not use (8 atoms): 8 s on 4 vCPUs (AMD EPYC).", "r²SCAN single point, 9 runs (8 atoms): from 8 s (108 k-points, spin-polarised) to 33 s (864 k-points, spin-polarised) on 4 vCPUs (AMD EPYC), summing to 3.0 min.", "r²SCAN single point, 9 runs (spin-polarised): from 7 s (16 atoms, 256 k-points, light settings) to 37 s (32 atoms, 128 k-points, light settings) on 16 vCPUs (AMD EPYC), summing to 1.9 min.", "r²SCAN relaxation, 5 runs (spin-polarised): from 10 s (8 atoms, 392 k-points, 4 steps) to 41 s (16 atoms, 200 k-points, 5 steps) on 16 vCPUs (AMD EPYC), summing to 92 s.", "r²SCAN single point with band energies (8 atoms, 864 k-points, bands at 213 k-points, spin-polarised): 14 s on 16 vCPUs (AMD EPYC).", "Together these used 72 vCPU-minutes."]}}